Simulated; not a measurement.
{"film": "amorphous In–Ga–Zn oxide (In:Ga:Zn = 2:1:1)", "defect": "one added H", "series": "Added H atoms in amorphous In–Ga–Zn oxide (In:Ga:Zn = 2:1:1), from site to site", "method": "Plane-wave PAW DFT in our DFT code, at the one k-point (¼, ¼, ¼) and at the film's own fixed lattice. r²SCAN found the structures, with the middle of a smooth cutoff at 330 eV in the searches and then at 540 eV. HSE06, DD-PBE0 and HISS are single points at those structures, at 510 eV. DD-PBE0 has 1/ε∞ = 0.267 of exact exchange, by the film's calculated ε∞, and HISS is a double range-separated hybrid. An even number of electrons was relaxed without spin, and then tested for a lower magnetic state in r²SCAN, but in the hybrids only at saddles with a narrow gap. \"HSE06, relaxed\" is no single point, but has each structure converged again in HSE06. At each charge DFT relaxed starting structures about the site, and for a full shell that stayed there a learned potential proposed more. The lowest form at the site was taken, which needn't be the lowest in the cell. Where hops were searched, it then settled, step by step, into any lower minimum that it reaches with its electrons kept, either over less than 0.2 eV or, if that minimum is no hop away, by a way no higher than its lowest hop. Values are for the settled form unless they say otherwise. H was searched throughout one sphere, of radius 3.5 Å about an O, so its forms lie at different places. At +1 it's a hydroxyl. At −1 it was searched as H⁻ on metal, and separately as a hydroxyl beside two electrons that metals trap within 4.2 Å of the H, and a level takes the lower of those in each method unless it says otherwise. That second search mostly began by drawing two metals together as the O between them made way. It had no learned potential, hops or settling, so how fast its form arises is unknown, and charge 0 wasn't started from it. A formation energy has the Fermi level at the conduction edge, counts O from ½O₂ and H from ½H₂ at rest, and has Kumagai and Oba's correction for a charge's images. A level (q/q′) is the Fermi level at which those charges tie. Levels are counted from the same method's conduction edge in the perfect cell, with its atoms at rest, so a negative one is in the gap and a positive one in the band. That edge is at Γ, from a 2×2×2 mesh. Electrons that spread over more than a quarter of the atoms are the band's, and give no value. Atoms' shares and charges, lengths and harmonic wavenumbers are r²SCAN's. A free energy adds the ideal gas and three modes for each atom that comes or goes, and no other change in the film's vibrations or edges. To see whether the glass itself had relaxed, each full shell's form was undone, with any missing O put back in the best of up to 25 holes. A form one hop away wasn't, and may include such a gain. It's the end of one of the lowest few hops, and others may end lower. In, Ga and Zn count as bonded to O within 2.65, 2.35 and 2.5 Å, and to H within 2.45, 2.2 and 2.25. A bond to O is broken or made if it passes that by 0.15 Å on both sides. Coordinates are in Å from the O, the vacant site, the H or the middle of two H.", "film's_making": "The film is modelled by 8 cubic, periodic and stoichiometric cells of 171 atoms, with no surface and no hydrogen of their own. A learned potential cooled each from a melt, at 10 K/ps from 1,900 to 700 K, at no pressure. r²SCAN relaxed the cells to zero pressure, though a cube keeps a shear stress of about 1 GPa, and aged them: it put a vacancy (neutral, and +2) or a proton at each O, or a hydride beside each metal atom, relaxed, undid that and relaxed again, and kept any form that was over 0.04 eV lower with no O–O or metal–metal bond. A wider search can still find lower ones. A sputtered or ALD film isn't made so, and its structure may differ.", "known_errors": "At 34 sites r²SCAN's search was repeated with twice the effort and another seed. Of their 60 forms, 49 kept their energy within 0.05 eV. Seven came out lower, by up to 0.4 eV (about 30% of r²SCAN's gap), and four higher, by up to 0.75. Forms in five compositions were relaxed again in cells eight times as large, in r²SCAN at the lower cutoff and with no new search. Some bare vacancies then gave their electrons to the band, and fell by 0.4 to 1.5 eV (30% of r²SCAN's gap or more), so the small cell can hold forms that a film wouldn't. They were all three neutral ones whose filled level lay within 0.3 eV of the conduction edge, three of 13 from there to 0.7, and seven of nine at +1 within 0.6, but none of 13 deeper forms. With electrons kept at the defect, 39 levels moved by 0.05 eV (root mean square; 4% of that gap), and 81 formation energies by 0.06, but 20 others, in which more than five atoms move over 0.5 Å, by 0.18 (15%). At the same structures, 16 r²SCAN levels differed in VASP by 0.04 eV, and 40 formation energies by 0.07 (root mean squares; 3 and 5% of the gap). From each method's conduction edge, 29 levels lay on average 0.57 eV higher in r²SCAN than in the RPA with G₀W₀'s edge, and 0.40 higher in HSE06 (19 and 14% of G₀W₀'s gap). DD-PBE0's and HISS's differed from the RPA's by 2 and 5% of it (root mean squares), though their gaps are 17% wider. Those tests were made before the hydroxyl was searched at −1. With about twice the starts its energy stayed within 0.05 eV at 17 of 24 sites, fell at six, by up to 0.3 eV (about 25% of r²SCAN's gap), and rose at one, by 0.4. A site then also starts from the whole cell's other minima, which lowered about one in eight, by a median of 0.3 eV and up to 1.2. Others may be missed by as much. In cells eight times as large, 20 forms with two electrons trapped beside one H were relaxed again too. Five of the nine whose filled level lay over r²SCAN's conduction edge or within 0.3 eV of it gave them to the band, but none of 11 deeper ones. With their electrons kept, their levels moved by 0.05 eV (root mean square; 3% of r²SCAN's gap). With the hydroxyl, 13 r²SCAN levels differed in VASP by 0.02 eV (2% of the gap), and 11 lay on average 0.57 eV over the RPA's, HSE06's 0.36 over, DD-PBE0's 0.04 under and HISS's 0.06 over (19, 12, 1 and 2% of G₀W₀'s gap). The correction for images puts its whole charge at the H, which by a model of two point charges lowers its level by about 0.02 eV.", "lab_check": "We found no measured thermodynamic level or formation energy of this defect in an amorphous film, so those and their trends with composition are unchecked. r²SCAN and HSE06 make H a shallow donor in crystalline ZnO, In₂O₃ and β-Ga₂O₃, as H or muonium is observed to be, while DD-PBE0 and HISS put its (+1/−1) level 0.3 eV under β-Ga₂O₃'s conduction edge. In dense amorphous InGaZnO₄ each method makes the lowest H⁺ stabler than the lowest H⁻ up to the conduction edge, in all eight cells, and in HSE06 no neutral atom was stable at any of 58 sites, as measured carriers and muons imply. A hydroxyl beside two trapped electrons, which was searched after that check, is stabler than the cell's lowest H⁺ at the edge in one of them in DD-PBE0 and HISS, and in none in r²SCAN or HSE06. With no bar set, H⁻'s filled level there (at the 50 or so sites where it stood out from the valence band) was on average 27% shallower in HSE06 than a measured state that grows with H but may be OH's, and 3 to 6% deeper in HISS and DD-PBE0. Five of hydrogen's harmonic wavenumbers in crystalline ZnO and In₂O₃ were 5.3% from measured ones in r²SCAN (root mean square, with the stretches' anharmonicity taken out), which just misses our bar of 5%. HSE06's gap of amorphous InGaZnO₄ is 21% under measured ones, and DD-PBE0's and HISS's are 8 to 9% over.", "cell": {"atoms": "In36 Ga18 Zn18 O99", "side_Å": 13.19, "film's_density_g/cm³": 6.1}, "site": "cell 5, site 170, an O that was chosen at random, apart from its cell's others", "cell's_gap_eV": {"r²SCAN": 1.26, "HSE06": 2.34, "DD-PBE0": 3.2, "HISS": 3.25, "HSE06, relaxed": 2.39}, "calculated_static_permittivity_in_the_correction": 13.8, "charges": [{"charge": "+1", "starting_structures": "58, of which 6 went to another place or bonding", "hydrogen_is": "a hydroxyl", "hydrogen": [{"nearest_O_Å": 0.986, "next_O_Å": 1.89, "between_those_O_Å": 2.8, "nearest_O's_metals": "Ga at 1.98 Å (5 O), In at 2.32 Å (5 O), In at 2.34 Å (5 O)", "Bader_charge_e": 0.62}], "from_the_chosen_site_Å": 2.0, "film's_change": {"furthest_move": "Ga by 0.39 Å"}, "atoms_within_3.5_Å_xyz": "H 0.00 0.00 0.00; O 0.58 -0.74 0.30; O -0.42 1.81 -0.29; Ga 1.51 0.11 1.83; O -0.02 0.96 2.42; In 1.54 -1.26 -1.76; In -0.76 -2.65 0.16; O -2.40 -1.37 0.48; O -0.36 -2.17 -1.82; O 2.34 1.48 0.84; Ga 1.16 2.67 0.07; O 1.78 0.75 -2.21; Zn -1.12 2.28 1.50; O -1.15 0.95 -3.00; In -1.85 2.44 -1.64", "H's_wavenumbers_cm⁻¹": [3357, 1121, 868], "formation_energy_eV": {"r²SCAN": -1.21, "HSE06": -1.0, "DD-PBE0": -0.63, "HISS": -0.61, "HSE06, relaxed": -0.97}, "of_which_the_images'_correction_in_r²SCAN_eV": 0.1, "to_add_for_a_free_energy_eV": {"for its H, against 0.05 bar of H₂": {"100 °C": 0.45, "250 °C": 0.57}}}, {"charge": "0", "searched_without": "any start from the hydroxyl beside trapped electrons, which with one electron may be a form too, and the lowest", "starting_structures": "2, of which 2 gave electrons to the conduction band", "no_form": "r²SCAN found none here, and the hybrids weren't tried."}, {"charge": "−1", "searched_as": "H⁻ on metal", "starting_structures": "45, of which 8 went to another place or bonding and 10 gave electrons to the conduction band", "hydrogen_is": "H on metal", "hydrogen": [{"nearest_O_Å": 2.432, "its_metals": "Zn at 1.67 Å (3 O), In at 1.96 Å (5 O)", "Bader_charge_e": -0.44}], "from_the_chosen_site_Å": 3.35, "film's_change": {"furthest_move": "Zn by 0.58 Å", "move_over_0.5_Å": "1 Zn", "bonds_broken": "1 Zn–O"}, "atoms_within_3.5_Å_xyz": "H 0.00 0.00 0.00; Zn 1.04 1.16 -0.61; In -1.15 0.83 1.35; O -1.13 -1.37 1.66; O -0.21 2.50 0.28; O 0.01 -2.04 -1.53; O 2.62 0.44 0.39; Ga -1.09 -0.83 -2.34; O -0.85 0.99 -2.44; O -2.80 1.39 -0.05; In -1.31 -2.87 -0.07; O 0.22 0.96 3.05; O -2.62 -1.35 -1.28; In 2.21 0.57 2.34; O 2.02 1.33 -2.27; Zn 0.54 -2.39 2.24; In -1.69 2.71 -1.38", "H's_wavenumbers_cm⁻¹": [1450, 1118, 569], "highest_filled_Kohn–Sham_level_with_over_8%_on_H,_where_near_or_over_the_valence_edge_eV": {"r²SCAN": -0.56, "HSE06": -1.44, "DD-PBE0": -2.27, "HISS": -2.18, "HSE06, relaxed": -1.49}, "formation_energy_eV": {"r²SCAN": 1.67, "HSE06": 1.55, "DD-PBE0": 1.18, "HISS": 1.23, "HSE06, relaxed": 1.52}, "of_which_the_images'_correction_in_r²SCAN_eV": 0.11, "to_add_for_a_free_energy_eV": {"for its H, against 0.05 bar of H₂": {"100 °C": 0.31, "250 °C": 0.43}}}, {"charge": "−1", "searched_as": "a hydroxyl beside two trapped electrons", "starting_structures": "103, of which 60 gave electrons to the conduction band, 6 trapped their charge elsewhere in the film and 4 went to another place or bonding. The structure given was relaxed from a minimum of another search in this cell", "hydrogen_is": "a hydroxyl", "hydrogen": [{"nearest_O_Å": 0.971, "next_O_Å": 2.11, "between_those_O_Å": 2.63, "nearest_O's_metals": "Zn at 2.08 Å (5 O), In at 2.24 Å (6 O), In at 2.25 Å (6 O)", "Bader_charge_e": 0.59}], "trapped_electrons": {"of_the_highest_filled_level": "Ga with 4 O has 20% (and gains 0.66 e), In with 5 O has 13% (and gains 0.37 e)", "closest_of_those_metals": "Ga–In at 2.78 Å, against 3.43 in the perfect film"}, "from_the_chosen_site_Å": 3.09, "film's_change": {"furthest_move": "Zn by 1.96 Å", "move_over_0.5_Å": "1 Zn, 2 O and 1 Ga", "bonds_broken": "1 Ga–O and 2 Zn–O", "bonds_made": "1 In–O and 2 Zn–O"}, "atoms_within_3.5_Å_xyz": "H 0.00 0.00 0.00; O -0.90 0.29 0.21; O 0.26 -2.06 0.35; O 2.20 0.86 -0.80; In -1.61 -1.59 1.23; Zn 0.84 2.10 -1.51; Zn -1.38 2.19 0.91; In -2.28 0.32 -1.55; O -0.56 1.20 -2.61; O 0.13 3.02 0.02; Zn 0.80 -2.63 -1.36; In 1.72 -1.83 1.82; O 1.95 0.38 2.43; O 1.49 -1.25 -2.54; O -1.46 -1.41 -2.59; O -0.36 -1.42 2.97; Zn 0.06 0.52 3.29; O -3.27 -1.04 -0.17; In 2.83 1.68 1.02", "H's_wavenumbers_cm⁻¹": [3643, 864, 723], "trapped_electrons'_Kohn–Sham_level_eV": {"r²SCAN": 0.07, "HSE06": -0.37, "DD-PBE0": -1.11, "HISS": -0.76, "HSE06, relaxed": -0.61}, "formation_energy_eV": {"r²SCAN": 0.93, "HSE06": 0.9, "DD-PBE0": 0.58, "HISS": 0.85, "HSE06, relaxed": 0.84}, "of_which_the_images'_correction_in_r²SCAN_eV": 0.1, "to_add_for_a_free_energy_eV": {"for its H, against 0.05 bar of H₂": {"100 °C": 0.44}}, "relaxed_at_+1,_in_r²SCAN_at_the_lower_cutoff": {"over_the_form_given_at_+1_eV": 0.85, "film's_furthest_atom_from_its_first_place_Å": 1.93}}], "level_(+1/−1)_from_the_conduction_edge_eV": {"r²SCAN": 1.07, "HSE06": 0.95, "DD-PBE0": 0.61, "HISS": 0.73, "HSE06, relaxed": 0.91}, "that_level_with_each_form_at_−1_eV": {"searched as H⁻ on metal": {"r²SCAN": 1.44, "HSE06": 1.28, "DD-PBE0": 0.91, "HISS": 0.92, "HSE06, relaxed": 1.24}, "searched as a hydroxyl beside two trapped electrons": {"r²SCAN": 1.07, "HSE06": 0.95, "DD-PBE0": 0.61, "HISS": 0.73, "HSE06, relaxed": 0.91}}, "stable_charge_at_the_conduction_edge,_before_any_hop": {"r²SCAN": "+1", "HSE06": "+1", "DD-PBE0": "+1", "HISS": "+1", "HSE06, relaxed": "+1"}, "those_methods_agree_on_it": true, "notes": ["In the second form at −1, in r²SCAN, the highest filled level lies over the conduction edge or within 0.3 eV of it, so in a larger cell the band may take its electrons.", "In the second form at −1, the film doesn't go back once the defect is undone, but in r²SCAN stays 0.41 eV over where it began."], "note_on_the_runs": "A run of rough relaxations has up to four, with the time of all and the steps of the longest.", "run_times": ["rough r²SCAN relaxations of a search, in our DFT code, 32 runs (171 to 172 atoms): 49 to 687 s each on 8 vCPUs (AMD EPYC, Intel Xeon).", "relaxations with a learned potential, and not DFT, 2 runs (172 atoms): 3 to 7 s each on one shared H100.", "r²SCAN relaxation and single point, in our DFT code, 5 runs (171 to 172 atoms): 189 to 289 s each on 8 vCPUs (AMD EPYC, Intel Xeon).", "single points in HSE06, DD-PBE0, HISS, with the search for lower states, in our DFT code, 2 runs (172 atoms): 41 to 43 s each on one H200.", "HSE06 relaxation and single point, in our DFT code, 3 runs (171 to 172 atoms): 21 to 27 s each on one H200.", "r²SCAN force constants by finite differences, in our DFT code, 3 runs (172 atoms): 383 to 647 s each on 8 vCPUs (AMD EPYC, Intel Xeon).", "the molecule H₂ in each method, in our DFT code (2 atoms): 179 s on 8 vCPUs (AMD EPYC).", "rough r²SCAN relaxations of a search, in our DFT code, 29 runs (171 to 172 atoms): 110 to 2,417 s each on 4 vCPUs (AMD EPYC, Intel Xeon).", "single points in HSE06, DD-PBE0, HISS, with the search for lower states, in our DFT code, 2 runs (171 to 172 atoms): 40 to 45 s each on one H100.", "HSE06 relaxation and single point, in our DFT code (172 atoms): 24 s on one H100.", "single points in r²SCAN, HSE06, DD-PBE0, HISS, with the search for lower states, in our DFT code (171 atoms): 144 s on one H200.", "single points in HSE06, with the search for lower states, in our DFT code (171 atoms): 37 s on one H200."]}